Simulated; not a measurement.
{"material": "Pd(111) on PtSi(011) (MnP structure)", "family": "metal films on ceramics with which they would react", "design": {"metal": "Pd(111)", "substrate": "PtSi(011)"}, "interface": "Pd(111) on PtSi(011) (MnP structure)", "metal_structure": "fcc", "model": "A clean film on a clean face, at 0 K. It is strained to a common cell with at least six of its atoms to a layer, and never to a smaller one or a multiple of that, even where the two lattices match, so it usually meets the face at many different sites. The work of adhesion is the work to part them, or twice the metal's surface energy if that is less. The contact angle follows from it by the Young–Dupré equation.", "method": "r²SCAN+rVV10 with PAW at 450 eV, in the DFT code. The learned potential PET-MAD searched for the face's reconstruction and the film's placing, and DFT relaxed the lowest that it found, with the ceramic's lower half held and the film's outer layers rigid. There is no dipole correction. Each material's crystal and surface energy, and an insulator's band edges, were calculated once beforehand, and aren't among this design's timed runs.", "check_against_measurements": {"summary": "This method failed its check. On 45 pairs that would react, changes in the work of adhesion were 1.3 J/m² from those of liquid drops, mostly read at second hand, where 0.45 was allowed and predicting none gives 0.94. Under half of the large changes had the right sign. The drops' works were divided by 0.78, for temperature. A real drop lies on the products of its reaction, while this film lies on the unreacted crystal. The angle was not scored, and the height and any barrier are unchecked.", "properties": {}}, "work_of_adhesion_J_per_m2": 3.63, "work_to_part_J_per_m2": 3.63, "work_to_part_before_sides_relax_J_per_m2": 3.82, "work_to_part_by_PET_MAD_J_per_m2": 3.13, "given_back_as_sides_relax_J_per_m2": {"film": 0.13, "ceramic": 0.06}, "contact_angle_degrees": 23, "metal_surface_energy_J_per_m2": 1.89, "ceramic_surface_energy_mean_of_both_faces_J_per_m2": 1.5, "first_layer_above_highest_ceramic_atom_angstrom": 1.68, "first_layer_to_nearest_ceramic_atom": {"Pd–Si": {"least_angstrom": 2.22, "mean_angstrom": 2.53, "film_atoms": 12, "film_atoms_near_the_least": 9, "near_means_within_angstrom": 0.35}, "Pd–Pt": {"least_angstrom": 2.76, "mean_angstrom": 3.01, "film_atoms": 12, "film_atoms_near_the_least": 8, "near_means_within_angstrom": 0.35}}, "in_the_top_angstrom_of_a_cell_of_the_bare_face": "2 Si and 2 Pt", "area_angstrom2": 77.8, "film_principal_strains": [0.0179, -0.0293], "angle_as_laid_between_film_shortest_in_plane_bond_and_face_shortest_repeat_degrees": 0.0, "k_mesh": [5, 2, 1], "crystals": ["PtSi is indexed in Pnma, with a = 5.602 Å, b = 3.598 Å, c = 5.934 Å, as DFT relaxed it. It started from the Crystallography Open Database's entry 2106969, which PET-MAD relaxed first."], "structure_relaxed_by_PET_MAD": {"cell_angstrom": [[5.602, 0.0, 0.0], [0.0, 13.88, 0.0], [0.0, 0.0, 27.62]], "elements": ["Si", "Si", "Si", "Si", "Pt", "Pt", "Pt", "Pt", "Pt", "Pt", "Pt", "Pt", "Si", "Si", "Si", "Si", "Si", "Si", "Si", "Si", "Pt", "Pt", "Pt", "Pt", "Pt", "Pt", "Pt", "Pt", "Si", "Si", "Si", "Si", "Si", "Si", "Si", "Si", "Pt", "Pt", "Pt", "Pt", "Pt", "Pt", "Pt", "Pt", "Si", "Si", "Si", "Si", "Pd", "Pd", "Pd", "Pd", "Pd", "Pd", "Pd", "Pd", "Pd", "Pd", "Pd", "Pd", "Pd", "Pd", "Pd", "Pd", "Pd", "Pd", "Pd", "Pd", "Pd", "Pd", "Pd", "Pd", "Pd", "Pd", "Pd", "Pd", "Pd", "Pd", "Pd", "Pd", "Pd", "Pd", "Pd", "Pd", "Pd", "Pd", "Pd", "Pd", "Pd", "Pd", "Pd", "Pd", "Pd", "Pd", "Pd", "Pd"], "positions_angstrom": [[1.821, 2.981, 5.501], [1.821, 9.921, 5.501], [0.982, 6.449, 5.5], [0.982, 13.389, 5.5], [2.788, 5.042, 6.463], [2.788, 11.982, 6.463], [0.016, 1.569, 6.464], [0.016, 8.509, 6.464], [0.04, 4.416, 6.581], [0.04, 11.356, 6.581], [2.764, 0.948, 6.579], [2.764, 7.888, 6.579], [3.812, 2.991, 7.358], [3.812, 9.931, 7.358], [4.593, 6.46, 7.358], [4.593, 13.4, 7.358], [1.74, 4.65, 8.529], [1.74, 11.59, 8.529], [1.061, 1.18, 8.53], [1.061, 8.12, 8.53], [2.769, 6.689, 9.333], [2.769, 13.629, 9.333], [0.032, 3.218, 9.333], [0.032, 10.158, 9.333], [5.567, 6.127, 9.618], [5.561, 13.058, 9.611], [2.838, 2.669, 9.609], [2.833, 9.605, 9.634], [3.842, 4.703, 10.529], [3.849, 11.634, 10.552], [4.576, 1.235, 10.437], [4.544, 8.167, 10.508], [1.826, 6.397, 11.658], [1.824, 13.344, 11.61], [1.052, 2.954, 11.587], [0.954, 9.892, 11.676], [2.895, 1.563, 12.309], [2.766, 8.48, 12.449], [5.602, 4.989, 12.375], [5.527, 11.932, 12.472], [5.664, 0.882, 12.496], [5.561, 7.842, 12.62], [2.846, 4.358, 12.665], [2.736, 11.388, 12.656], [3.801, 6.39, 13.584], [3.79, 13.564, 13.535], [4.85, 2.932, 13.514], [4.461, 9.893, 13.57], [4.024, 7.974, 15.26], [6.827, 7.92, 15.155], [5.529, 10.238, 15.486], [4.005, 12.46, 15.448], [8.226, 10.22, 15.225], [6.784, 12.53, 15.093], [5.295, 14.837, 15.239], [3.8, 17.172, 15.438], [8.098, 14.837, 15.112], [6.678, 17.16, 15.034], [5.349, 5.597, 15.22], [8.083, 5.597, 15.32], [3.96, 6.324, 17.59], [6.751, 6.348, 17.577], [5.392, 8.624, 17.625], [3.986, 10.94, 17.67], [8.171, 8.64, 17.55], [6.838, 10.991, 17.64], [5.407, 13.279, 17.597], [3.958, 15.569, 17.61], [8.156, 13.302, 17.567], [6.766, 15.608, 17.513], [5.363, 17.898, 17.577], [8.116, 17.911, 17.641], [3.971, 4.742, 19.873], [6.772, 4.742, 19.873], [5.371, 7.055, 19.873], [3.971, 9.368, 19.873], [8.172, 7.055, 19.873], [6.772, 9.368, 19.873], [5.371, 11.682, 19.873], [3.971, 13.995, 19.873], [8.172, 11.682, 19.873], [6.772, 13.995, 19.873], [5.371, 16.308, 19.873], [8.172, 16.308, 19.873], [3.97, 7.826, 22.12], [6.772, 7.826, 22.12], [5.371, 10.14, 22.12], [3.97, 12.453, 22.12], [8.172, 10.14, 22.12], [6.772, 12.453, 22.12], [5.371, 14.766, 22.12], [3.97, 17.08, 22.12], [8.172, 14.766, 22.12], [6.772, 17.08, 22.12], [5.371, 5.513, 22.12], [8.172, 5.513, 22.12]]}, "structure_relaxed_by_DFT": {"cell_angstrom": [[5.602, 0.0, 0.0], [0.0, 13.88, 0.0], [0.0, 0.0, 27.62]], "elements": ["Si", "Si", "Si", "Si", "Pt", "Pt", "Pt", "Pt", "Pt", "Pt", "Pt", "Pt", "Si", "Si", "Si", "Si", "Si", "Si", "Si", "Si", "Pt", "Pt", "Pt", "Pt", "Pt", "Pt", "Pt", "Pt", "Si", "Si", "Si", "Si", "Si", "Si", "Si", "Si", "Pt", "Pt", "Pt", "Pt", "Pt", "Pt", "Pt", "Pt", "Si", "Si", "Si", "Si", "Pd", "Pd", "Pd", "Pd", "Pd", "Pd", "Pd", "Pd", "Pd", "Pd", "Pd", "Pd", "Pd", "Pd", "Pd", "Pd", "Pd", "Pd", "Pd", "Pd", "Pd", "Pd", "Pd", "Pd", "Pd", "Pd", "Pd", "Pd", "Pd", "Pd", "Pd", "Pd", "Pd", "Pd", "Pd", "Pd", "Pd", "Pd", "Pd", "Pd", "Pd", "Pd", "Pd", "Pd", "Pd", "Pd", "Pd", "Pd"], "positions_angstrom": [[1.821, 2.981, 5.501], [1.821, 9.921, 5.501], [0.982, 6.449, 5.5], [0.982, 13.389, 5.5], [2.788, 5.042, 6.463], [2.788, 11.982, 6.463], [0.016, 1.569, 6.464], [0.016, 8.509, 6.464], [0.04, 4.416, 6.581], [0.04, 11.356, 6.581], [2.764, 0.948, 6.579], [2.764, 7.888, 6.579], [3.812, 2.991, 7.358], [3.812, 9.931, 7.358], [4.593, 6.46, 7.358], [4.593, 13.4, 7.358], [1.74, 4.65, 8.529], [1.74, 11.59, 8.529], [1.061, 1.18, 8.53], [1.061, 8.12, 8.53], [2.769, 6.689, 9.333], [2.769, 13.629, 9.333], [0.032, 3.218, 9.333], [0.032, 10.158, 9.333], [5.562, 6.113, 9.593], [5.556, 13.046, 9.587], [2.841, 2.662, 9.599], [2.84, 9.589, 9.609], [3.848, 4.701, 10.496], [3.846, 11.628, 10.501], [4.568, 1.225, 10.421], [4.549, 8.158, 10.474], [1.83, 6.419, 11.645], [1.821, 13.367, 11.607], [1.04, 2.977, 11.589], [0.938, 9.912, 11.667], [2.878, 1.581, 12.327], [2.768, 8.498, 12.441], [5.603, 5.026, 12.373], [5.526, 11.973, 12.425], [5.656, 0.903, 12.465], [5.567, 7.864, 12.571], [2.84, 4.376, 12.605], [2.742, 11.378, 12.586], [3.792, 6.417, 13.524], [3.774, 13.526, 13.468], [4.832, 2.95, 13.457], [4.487, 9.917, 13.494], [4.013, 8.014, 15.21], [6.812, 7.949, 15.113], [5.521, 10.272, 15.422], [4.016, 12.505, 15.429], [8.217, 10.271, 15.176], [6.78, 12.57, 15.028], [5.305, 14.875, 15.205], [3.819, 17.214, 15.396], [8.123, 14.861, 15.076], [6.682, 17.189, 14.972], [5.339, 5.629, 15.181], [8.082, 5.636, 15.269], [3.962, 6.328, 17.518], [6.75, 6.353, 17.52], [5.388, 8.628, 17.547], [3.983, 10.944, 17.6], [8.166, 8.645, 17.483], [6.837, 10.997, 17.562], [5.419, 13.287, 17.538], [3.963, 15.572, 17.544], [8.154, 13.308, 17.504], [6.773, 15.616, 17.447], [5.369, 17.901, 17.512], [8.113, 17.914, 17.57], [3.975, 4.724, 19.793], [6.776, 4.724, 19.793], [5.375, 7.037, 19.793], [3.975, 9.35, 19.793], [8.176, 7.037, 19.793], [6.776, 9.35, 19.793], [5.375, 11.664, 19.793], [3.975, 13.977, 19.793], [8.176, 11.664, 19.793], [6.776, 13.977, 19.793], [5.375, 16.291, 19.793], [8.176, 16.291, 19.793], [3.975, 7.808, 22.04], [6.776, 7.808, 22.04], [5.375, 10.122, 22.04], [3.975, 12.435, 22.04], [8.176, 10.122, 22.04], [6.776, 12.435, 22.04], [5.375, 14.748, 22.04], [3.975, 17.062, 22.04], [8.176, 14.748, 22.04], [6.776, 17.062, 22.04], [5.375, 5.495, 22.04], [8.176, 5.495, 22.04]]}, "notes_on_the_results": {"warnings": ["The ceramic itself would cleave for less than the work of adhesion, at 3.01 J/m².", "By PET-MAD's energies of known phases, these two would react, by 0.27 eV an atom. This is their contact before any new phase has grown."]}, "run_times": ["search of a film's placings with PET-MAD (96 atoms): 92 s on 16 vCPUs (AMD EPYC).", "r²SCAN+rVV10 relaxation of a slab, 5 runs (48 to 96 atoms): 38 to 174 s each on 16 vCPUs (AMD EPYC)."]}